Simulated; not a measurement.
{"formula": "BaNb4O6", "space_group": "P4/mmm", "property": "surface energy and work function", "of": {"face": "(1 0 0)", "terminations": ["Nb3O3, with BaNbO3 at 2.10 Å beneath it as cut", "BaNbO3, with Nb3O3 at 2.10 Å beneath it as cut"]}, "method": {"name": "r²SCAN on a slab", "program": "dft", "known_error": "In our r²SCAN tests, work functions were 0.2 eV too low on average and up to 0.7 (37 faces of 16 crystals), and five elements' mean surface energies within 21% of measurement; compounds' are untested."}, "notes": ["The surface stress is rough: in our test on one face of a metal, it went from 0.8 to 1.9 N/m with the mesh and the thickness.", "The cut breaks 11.6 Ba–O (2.90 to 2.96 Å), 11.6 Nb–Nb (2.91 to 2.96 Å) and 8.7 Nb–O (2.10 Å) bonds per nm², for the two new faces together.", "The slab's two sides differ, so its energy and stress are their means, and any pair of numbers is in the order of the terminations.", "The slab is bare and stoichiometric. A learned potential (PET-OMat) chose its cut and starting positions, from which r²SCAN relaxed it, with its middle held. A reconstruction may have been missed, and no other thickness was tried."], "values": {"mean_surface_energy_J_per_m2": 1.42, "work_function_eV": [3.26, 2.07], "mean_tensile_surface_stress_averaged_over_directions_N_per_m": 2.7, "outer_atoms_move_out_from_slab_middle_A": [{"Nb": -0.06, "O": {"least": -0.12, "greatest": 0.17}}, {"Ba": -0.13, "Nb": -0.1, "O": -0.02}]}, "structure": {"cell": {"a": 4.192, "c": 8.215}, "sites": [["Ba", "1a", 0, 0, 0], ["Nb", "2e", 0, 0.5, 0.5], ["Nb", "2h", 0.5, 0.5, 0.2536], ["O", "1b", 0, 0, 0.5], ["O", "1c", 0.5, 0.5, 0], ["O", "4i", 0, 0.5, 0.243]], "relaxed_in": "r²SCAN", "starting_structure": "a calculated one from the Materials Project", "slab": {"atoms": 33, "thickness_A": 12.6, "surface_cell": {"a": 4.19, "b": 8.22, "gamma": 90.0}}}, "ground_state": {"method": "r²SCAN", "program": "dft", "energy_above_hull_meV_per_atom": 0, "magnetic_order": "none"}, "run_times": {"this_property": ["The learned potential PET-OMat, first guess at the structure, which DFT may not use (11 atoms): 11 s on 4 vCPUs (Intel Xeon).", "The learned potential PET-OMat, screening and relaxations of candidate slabs, 3 runs (at most 112 atoms): from 30 s (1 face) to 3.8 min (12 faces) on 16 vCPUs (AMD EPYC), summing to 6.2 min.", "r²SCAN relaxation in a fixed cell, 5 runs (cell with vacuum): from 73 s (22 atoms, 81 k-points, 5 steps) to 27 min (66 atoms, 20 k-points, 7 steps) on 16 vCPUs, summing to 58 min.", "r²SCAN single point, 10 runs: from 12 s (11 atoms, 1,352 k-points) to 7.8 min (66 atoms, 42 k-points, cell with vacuum) on 16 vCPUs, summing to 16 min.", "Together these used 22 vCPU-hours.", "These runs were for 5 cuts of its faces together."]}}